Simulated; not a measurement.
{"series": "Loss of F from SbFZ2 as a radical, in the gas", "what_changes": "the ligand Z, which stays", "about": "These values are gathered from the members' own records, and the series may have further members that aren't given here. A pair of members is compared in the methods that have both. The methods disagree on it if two put it in opposite orders, each by more than any stated margin, and it's otherwise too close to tell if one is within that margin. Signs are counted likewise. A percentage is null where the mean size is within the margin. Agreement between methods doesn't show that they're right.", "quantities": [{"quantity": "the reaction's enthalpy at 298 K, in kJ/mol", "methods_and_checks": ["Single points, in Gaussian bases, on PBE0-D3(BJ) structures, with shared vibrational and spin–orbit terms. CCSD(T) is in a triple-zeta basis, with MP2's correction to quadruple zeta. A member may never have been made. The check that follows covers only the members that are marked as within it. On 36 measured main-group bond enthalpies (nearly all to H, halogens or alkyls, and none of them to Ga or In), ωB97M-V is off by a mean of 10 kJ/mol (3.1%), and passes the marks that were set beforehand."], "members": [{"member": "SbH2F (Z = H)", "note": "It's within the check.", "ωB97M-V": 422.2, "PBE0-D3(BJ)": 412.4, "r²SCAN-D4": 421.3, "ωB97M(2)": 422.9, "CCSD(T)": 416.7}, {"member": "SbMe2F (Z = Me)", "note": "It's within the check.", "ωB97M-V": 457.5, "PBE0-D3(BJ)": 445.5, "r²SCAN-D4": 456.8, "ωB97M(2)": 458.4, "CCSD(T)": 451.7}, {"member": "SbF3 (Z = F)", "note": "It's within the check.", "ωB97M-V": 483.3, "PBE0-D3(BJ)": 472.6, "r²SCAN-D4": 487.3, "ωB97M(2)": 486.2, "CCSD(T)": 481.8}, {"member": "SbFCl2 (Z = Cl)", "note": "It's within the check.", "ωB97M-V": 449.4, "PBE0-D3(BJ)": 438.9, "r²SCAN-D4": 453.2, "ωB97M(2)": 452.7, "CCSD(T)": 446.0}], "agreement": {"margin": 4.0, "all methods": {"on_each_member's_sign": {"agree": 4, "disagree": 0}, "on_each_pair's_order": {"agree": 5, "disagree": 0, "too_close_to_tell": 1}}, "PBE0-D3(BJ) against ωB97M-V": {"on_each_member's_sign": {"agree": 4, "disagree": 0}, "on_each_pair's_order": {"agree": 6, "disagree": 0}, "mean_difference": -10.8, "mean_absolute_difference_as_percent_of_the_mean_size": 2.4, "mean_absolute_difference_in_changes_between_members_as_percent_of_their_mean_size": 3.6}, "r²SCAN-D4 against ωB97M-V": {"on_each_member's_sign": {"agree": 4, "disagree": 0}, "on_each_pair's_order": {"agree": 5, "disagree": 0, "too_close_to_tell": 1}, "mean_difference": 1.55, "mean_absolute_difference_as_percent_of_the_mean_size": 0.5, "mean_absolute_difference_in_changes_between_members_as_percent_of_their_mean_size": 10.0}, "ωB97M(2) against ωB97M-V": {"on_each_member's_sign": {"agree": 4, "disagree": 0}, "on_each_pair's_order": {"agree": 6, "disagree": 0}, "mean_difference": 1.95, "mean_absolute_difference_as_percent_of_the_mean_size": 0.4, "mean_absolute_difference_in_changes_between_members_as_percent_of_their_mean_size": 5.1}, "CCSD(T) against ωB97M-V": {"on_each_member's_sign": {"agree": 4, "disagree": 0}, "on_each_pair's_order": {"agree": 6, "disagree": 0}, "mean_difference": -4.05, "mean_absolute_difference_as_percent_of_the_mean_size": 0.9, "mean_absolute_difference_in_changes_between_members_as_percent_of_their_mean_size": 7.8}}}, {"quantity": "the length of the bond that breaks, in Å", "methods_and_checks": ["Relaxed in PBE0-D3(BJ), in the DFT code. On 33 measured gas-phase bond lengths, PBE0-D3(BJ) is off by a mean of 0.009 Å (0.5%), and passes the marks that were set beforehand."], "members": [{"member": "SbH2F (Z = H)", "PBE0-D3(BJ)": 1.921}, {"member": "SbMe2F (Z = Me)", "PBE0-D3(BJ)": 1.931}, {"member": "SbF3 (Z = F)", "PBE0-D3(BJ)": 1.886}, {"member": "SbFCl2 (Z = Cl)", "PBE0-D3(BJ)": 1.898}]}]}